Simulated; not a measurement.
{"material": "amorphous SiO₂/largely crystalline HfO₂ with an oxide layer of 50% Po and 50% Ti", "family": "dipole layers between amorphous silica and largely crystalline hafnia", "design": {"dopant": "Po", "codopant": "Ti", "share": 50}, "added_cations_1e14_per_cm2": {"Po": 3.63, "Ti": 3.63}, "method": "Learned potentials made this structure. NEP89 quenched the two films, and PET-MAD relaxed them, and then, with every mass set to 25 u, melted the middle of the stack at 5000 K, held it at 3200 K for 4.5 ps, cooled it to 1400 K in 9 ps and then to 100 K, and relaxed it. r²SCAN at 500 eV (PAW, Γ point, dipole correction) then relaxed it for up to 12 steps, towards 0.12 eV/Å. Atoms tagged 0 stayed where the potentials put them, and those tagged 2 moved as one body. The undoped stacks' and crystalline oxides' values were calculated beforehand in the DFT code, with the same PAW files. A threshold shift is the vacuum step of a blank, which is the same stack with a layer of HfO₂, less this stack's.", "check_against_measurements": "This method missed its check: for six elements, differences between mean shifts were 0.32 V off, where 0.25 was allowed and predicting no change gives 0.44. That supports a large change's direction, and not its size. The other quantities are unchecked. No measured shift was compared for Po. Measured with Ti alone, in other stacks: about +0.25 V for 1 nm of its oxide (Maeng et al., Applied Physics Letters 96, 082905, 2010).", "limits": "There is no silicon channel, gate metal or fixed charge, and the layer was put at the interface by hand. The potentials have no explicit long-range electrostatics. PET-MAD's energies favour large dipoles more than r²SCAN's do, so it probably exaggerates differences between layers. The slab's free faces can set its gap. The melt's height is fixed by an assumed volume for each oxide, which the added thickness mostly repeats.", "note": "This is one small glass. Its step scatters from glass to glass by 0.6 to 1.2 V, depending on the layer, so only the mean of many is a prediction. A state's shares are as the DFT code divides it among the atoms, and another division would give other shares.", "zero_of_the_shifts": "The blank only adds HfO₂ to HfO₂, which should shift nothing, yet its vacuum step lies 0.26 ± 0.05 V from that of the stack with no layer, for an unknown cause. So the zero of these shifts is unsure by about that much, and those from the blank were mostly more negative than the measured ones.", "threshold_shift_of_all_cells_V": {"mean": -0.823, "standard_error": 0.069, "cells": 125, "mean_from_the_stack_with_no_layer": -0.55}, "r2SCAN": {"vacuum_step_hafnia_less_silica_eV": -1.302, "slab_gap_eV": 3.105, "highest_filled_state_shares": {"O": 0.81, "Si": 0.0, "Hf": 0.03, "Ti": 0.0, "Po": 0.16}, "lowest_empty_state_shares": {"O": 0.29, "Si": 0.0, "Hf": 0.05, "Ti": 0.52, "Po": 0.14}, "threshold_shift_V": -0.374, "largest_force_left_eV_per_angstrom": 0.149, "dopants": {"Po": {"effective_coordination_number": 3.9, "oxygen_bond_angstrom": 2.1, "share_of_its_oxygens_on_Si": 0.08, "share_of_its_oxygens_on_Hf": 0.69}, "Ti": {"effective_coordination_number": 4.28, "oxygen_bond_angstrom": 1.849, "share_of_its_oxygens_on_Si": 0.4, "share_of_its_oxygens_on_Hf": 0.47}}, "Si_O_Si_bridges": 44, "oxygens_on_one_Si": 8, "O_O_bonds": 0}, "structure_from_the_learned_potentials": {"cell_angstrom": [10.5, 10.5, 29.0], "elements": "O O O O Si O O Si Si Si O O Si O O O O Si Si O O O O O Si Si O Si O O O O O Si Si Si O Si Si Si Si O O O O O O Si O O O O O O O O O O Si Si Si O O Si O O Si O O O Si O O O Hf O O Hf O O O Hf O O Hf O Hf Hf O O O O Hf Hf Hf O O O Hf Hf O O O O O O O Hf Hf Hf Hf O O Hf Hf O O O O Hf O O Hf Hf O Hf O Hf O O O Hf O O O O O O Hf O O O O O O O Ti O O Ti O O O O Ti O O Po O Ti O Po Po O Po O O O", "tags": "010010111110011101101110100110101000000001110010011010100001000001101110212112121222212221121112211222222211111112221111121121121212121222221211111111111111111111111111", "positions_angstrom": [[6.782, 2.084, 7.309], [10.27, 6.71, 9.963], [2.41, 1.189, 8.107], [6.141, 0.869, 5.07], [8.601, 5.52, 14.424], [6.708, 7.78, 6.338], [6.4, 5.054, 11.51], [10.475, 1.205, 11.19], [10.221, 5.136, 9.578], [5.02, 5.916, 11.402], [2.405, 2.932, 11.935], [4.824, 8.987, 5.191], [7.979, 6.825, 6.756], [4.942, 2.286, 11.758], [4.72, 6.072, 9.793], [10.049, 6.194, 14.813], [10.348, 5.186, 7.991], [2.498, 0.363, 9.51], [8.938, 7.598, 9.669], [9.706, 1.882, 7.712], [10.3, 0.058, 12.304], [5.985, 8.716, 14.372], [8.817, 4.612, 10.271], [5.014, 4.557, 7.507], [5.238, 0.912, 10.95], [10.426, 5.354, 6.376], [1.465, 5.712, 5.924], [1.04, 3.777, 11.77], [2.154, 9.329, 9.126], [2.702, 5.34, 8.202], [0.907, 4.265, 10.225], [10.083, 3.88, 5.82], [1.372, 1.009, 10.445], [9.359, 0.531, 8.546], [7.016, 2.098, 5.697], [4.957, 0.007, 5.798], [5.346, 5.989, 5.248], [6.513, 0.741, 8.166], [1.21, 9.049, 7.83], [5.143, 7.518, 5.858], [9.977, 2.309, 6.166], [7.743, 6.957, 10.562], [10.396, 2.617, 12.011], [0.944, 5.052, 12.722], [9.336, 6.486, 5.881], [7.905, 10.429, 8.185], [3.859, 0.344, 10.335], [2.366, 6.455, 7.075], [0.948, 1.643, 5.831], [4.832, 7.255, 12.267], [6.165, 1.179, 9.66], [7.331, 5.355, 6.945], [4.613, 3.771, 15.634], [8.602, 1.874, 5.357], [3.915, 3.579, 9.749], [1.222, 7.476, 7.62], [6.362, 3.542, 5.296], [3.753, 7.246, 6.721], [2.174, 0.802, 6.511], [7.919, 5.514, 11.31], [5.979, 4.816, 6.226], [10.334, 9.829, 8.105], [5.356, 10.391, 7.395], [4.13, 4.898, 8.823], [1.809, 9.721, 6.482], [0.51, 0.346, 15.358], [3.842, 3.392, 11.377], [3.577, 0.885, 5.69], [9.333, 1.09, 10.065], [3.981, 4.852, 12.044], [9.71, 9.055, 12.083], [8.545, 7.534, 8.076], [7.575, 5.587, 22.104], [9.311, 1.773, 20.286], [2.324, 6.706, 22.4], [2.11, 7.094, 20.254], [7.756, 7.94, 18.625], [9.326, 1.454, 22.402], [7.604, 4.124, 18.905], [7.573, 8.113, 21.912], [6.512, 6.164, 17.589], [4.074, 4.122, 23.5], [4.065, 2.866, 21.917], [5.824, 8.078, 23.863], [2.323, 1.457, 22.402], [0.168, 3.778, 18.707], [5.826, 6.704, 22.395], [4.073, 9.371, 23.498], [2.326, 5.272, 23.93], [6.399, 2.067, 17.58], [3.264, 9.4, 13.939], [0.571, 8.112, 21.914], [7.602, 9.297, 19.98], [7.306, 0.48, 16.668], [0.911, 5.556, 19.182], [5.827, 5.27, 23.924], [0.572, 2.863, 21.919], [3.939, 7.39, 17.993], [3.738, 3.144, 19.776], [5.825, 1.455, 22.4], [9.325, 2.827, 23.872], [2.321, 8.079, 23.87], [5.824, 0.019, 23.927], [2.325, 0.021, 23.928], [4.073, 0.34, 22.108], [7.573, 2.863, 21.916], [0.406, 8.016, 18.214], [10.3, 9.52, 16.858], [7.566, 6.073, 19.409], [0.612, 2.015, 19.392], [4.09, 7.701, 19.841], [4.607, 7.226, 15.638], [8.356, 9.164, 16.356], [0.574, 9.368, 23.499], [7.575, 9.367, 23.497], [9.325, 0.017, 23.929], [2.561, 6.793, 14.372], [4.841, 4.112, 18.435], [5.417, 9.33, 19.696], [7.453, 2.258, 19.56], [9.474, 6.245, 20.126], [7.575, 0.338, 22.11], [2.632, 7.333, 16.511], [6.577, 7.745, 16.338], [9.323, 8.076, 23.866], [0.823, 8.947, 19.869], [5.748, 9.657, 16.993], [7.576, 4.121, 23.497], [5.656, 1.847, 20.285], [9.323, 5.27, 23.926], [2.998, 1.476, 15.386], [0.575, 4.119, 23.503], [2.863, 9.453, 19.565], [5.823, 2.83, 23.868], [0.673, 3.28, 15.304], [0.575, 0.336, 22.109], [0.576, 5.585, 22.11], [2.323, 2.83, 23.874], [9.326, 6.704, 22.397], [4.066, 8.115, 21.914], [9.478, 9.419, 20.393], [4.073, 5.589, 22.109], [7.46, 6.444, 15.088], [2.416, 4.522, 20.023], [7.694, 0.354, 18.761], [8.382, 9.013, 12.987], [0.861, 6.613, 13.667], [1.129, 8.522, 15.708], [0.495, 0.158, 18.485], [2.306, 10.312, 15.239], [1.753, 5.778, 17.373], [8.583, 5.571, 12.776], [9.1, 1.475, 16.665], [2.645, 2.365, 18.069], [6.9, 9.936, 13.443], [0.294, 7.968, 12.576], [8.457, 3.977, 14.954], [9.653, 2.142, 14.805], [5.964, 10.409, 11.966], [4.258, 7.883, 13.921], [2.358, 1.636, 20.338], [2.635, 3.337, 16.218], [6.187, 4.092, 16.903], [5.841, 6.649, 20.323], [4.239, 10.473, 18.321], [7.213, 0.765, 14.644], [2.994, 9.6, 16.843], [9.31, 8.959, 10.481]]}, "structure_after_r2SCAN": {"cell_angstrom": [10.5, 10.5, 29.0], "elements": "O O O O Si O O Si Si Si O O Si O O O O Si Si O O O O O Si Si O Si O O O O O Si Si Si O Si Si Si Si O O O O O O Si O O O O O O O O O O Si Si Si O O Si O O Si O O O Si O O O Hf O O Hf O O O Hf O O Hf O Hf Hf O O O O Hf Hf Hf O O O Hf Hf O O O O O O O Hf Hf Hf Hf O O Hf Hf O O O O Hf O O Hf Hf O Hf O Hf O O O Hf O O O O O O Hf O O O O O O O Ti O O Ti O O O O Ti O O Po O Ti O Po Po O Po O O O", "tags": "010010111110011101101110100110101000000001110010011010100001000001101110212112121222212221121112211222222211111112221111121121121212121222221211111111111111111111111111", "positions_angstrom": [[6.782, 2.084, 7.309], [10.275, 6.675, 9.974], [2.41, 1.189, 8.107], [6.141, 0.869, 5.07], [8.524, 5.327, 14.359], [6.708, 7.78, 6.338], [6.404, 4.931, 11.371], [10.473, 1.186, 11.192], [10.248, 5.105, 9.574], [5.071, 5.862, 11.33], [2.4, 2.956, 11.976], [4.824, 8.987, 5.191], [7.979, 6.825, 6.756], [4.92, 2.258, 11.76], [4.728, 6.086, 9.75], [9.961, 5.929, 14.829], [10.348, 5.186, 7.991], [2.486, 0.359, 9.505], [8.943, 7.56, 9.665], [9.706, 1.882, 7.712], [10.283, 0.02, 12.294], [5.906, 8.523, 14.352], [8.838, 4.55, 10.216], [5.014, 4.557, 7.507], [5.221, 0.897, 10.936], [10.426, 5.354, 6.376], [1.465, 5.712, 5.924], [1.017, 3.775, 11.796], [2.145, 9.326, 9.129], [2.702, 5.34, 8.202], [0.923, 4.232, 10.233], [10.083, 3.88, 5.82], [1.374, 1.01, 10.456], [9.359, 0.531, 8.546], [7.016, 2.098, 5.697], [4.957, 0.007, 5.798], [5.346, 5.989, 5.248], [6.513, 0.741, 8.166], [1.21, 9.049, 7.83], [5.143, 7.518, 5.858], [9.977, 2.309, 6.166], [7.751, 6.895, 10.545], [10.389, 2.588, 12.027], [0.86, 5.057, 12.718], [9.336, 6.486, 5.881], [7.905, 10.429, 8.185], [3.846, 0.337, 10.323], [2.366, 6.455, 7.075], [0.948, 1.643, 5.831], [4.968, 7.215, 12.174], [6.161, 1.18, 9.662], [7.331, 5.355, 6.945], [4.376, 3.576, 15.398], [8.602, 1.874, 5.357], [3.904, 3.584, 9.758], [1.222, 7.476, 7.62], [6.362, 3.542, 5.296], [3.753, 7.246, 6.721], [2.174, 0.802, 6.511], [7.918, 5.427, 11.239], [5.979, 4.816, 6.226], [10.334, 9.829, 8.105], [5.356, 10.391, 7.395], [4.13, 4.898, 8.823], [1.809, 9.721, 6.482], [0.362, -0.024, 15.268], [3.833, 3.387, 11.386], [3.577, 0.885, 5.69], [9.332, 1.077, 10.069], [4.017, 4.852, 12.028], [9.679, 9.016, 12.072], [8.545, 7.534, 8.076], [7.293, 5.199, 21.918], [9.076, 1.444, 20.077], [2.041, 6.318, 22.215], [1.87, 6.701, 20.056], [7.418, 7.587, 18.397], [9.043, 1.066, 22.216], [7.355, 3.749, 18.798], [7.291, 7.725, 21.726], [6.292, 5.717, 17.42], [3.791, 3.734, 23.315], [3.783, 2.478, 21.732], [5.542, 7.69, 23.678], [2.041, 1.069, 22.216], [-0.0, 3.444, 18.408], [5.543, 6.316, 22.21], [3.79, 8.983, 23.313], [2.044, 4.884, 23.745], [6.146, 1.704, 17.442], [3.187, 9.143, 13.804], [0.288, 7.724, 21.729], [7.354, 8.914, 19.82], [7.197, 0.192, 16.576], [0.71, 5.216, 18.911], [5.544, 4.882, 23.739], [0.289, 2.475, 21.734], [3.957, 7.424, 17.784], [3.462, 2.748, 19.593], [5.542, 1.067, 22.215], [9.042, 2.439, 23.687], [2.039, 7.691, 23.684], [5.541, -0.369, 23.742], [2.042, -0.367, 23.743], [3.791, -0.048, 21.923], [7.291, 2.475, 21.731], [0.231, 7.554, 18.046], [10.228, 9.043, 16.65], [7.297, 5.679, 19.231], [0.348, 1.64, 19.123], [3.832, 7.329, 19.691], [4.573, 6.881, 15.498], [8.275, 8.913, 16.265], [0.291, 8.98, 23.314], [7.292, 8.979, 23.312], [9.042, -0.371, 23.743], [2.592, 6.54, 14.223], [4.534, 3.722, 18.197], [5.182, 8.986, 19.65], [7.178, 1.902, 19.422], [9.21, 5.896, 19.91], [7.292, -0.05, 21.925], [2.62, 7.041, 16.309], [6.434, 7.44, 16.327], [9.041, 7.688, 23.681], [0.574, 8.548, 19.702], [5.596, 9.392, 16.851], [7.293, 3.733, 23.311], [5.349, 1.47, 20.088], [9.041, 4.882, 23.741], [2.886, 1.202, 15.238], [0.292, 3.731, 23.318], [2.603, 9.086, 19.449], [5.541, 2.442, 23.683], [0.587, 2.968, 15.109], [0.292, -0.052, 21.924], [0.294, 5.197, 21.925], [2.04, 2.442, 23.688], [9.044, 6.316, 22.212], [3.783, 7.727, 21.729], [9.226, 9.033, 20.22], [3.791, 5.201, 21.924], [7.384, 6.228, 15.05], [2.171, 4.163, 19.806], [7.455, -0.004, 18.654], [8.341, 8.946, 12.958], [0.771, 6.601, 13.752], [0.966, 7.977, 15.417], [0.251, -0.282, 18.296], [2.171, 10.084, 15.052], [1.807, 5.469, 17.212], [8.522, 5.458, 12.727], [8.892, 1.397, 16.583], [2.424, 1.949, 17.897], [6.785, 9.75, 13.391], [0.236, 7.919, 12.594], [8.332, 3.753, 14.798], [9.457, 1.949, 14.721], [5.902, 10.338, 11.925], [4.228, 7.661, 13.808], [2.04, 1.276, 20.152], [2.462, 3.05, 16.12], [5.922, 3.716, 16.7], [5.553, 6.247, 20.131], [4.051, 10.018, 18.188], [7.093, 0.582, 14.576], [2.693, 9.284, 16.655], [9.304, 8.924, 10.472]]}, "run_times": ["melt and quench of 2 cells with the learned potential PET-MAD, 64 runs (168 atoms): 2,137 to 4,847 s each on 4 vCPUs (AMD EPYC, Intel Xeon).", "r²SCAN relaxation, 127 runs (168 atoms): 443 to 2,405 s each on 16 vCPUs (AMD EPYC, Intel Xeon).", "HSE06 single point, 4 runs (168 atoms): 873 to 1,854 s each on 16 vCPUs (AMD EPYC, Intel Xeon)."]}